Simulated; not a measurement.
{"formula": "C12H14CdI2N2", "space_group": "C2/c", "property": "orbital make-up of the electronic states", "method": {"name": "r²SCAN+rVV10, with Löwdin's projections of the states", "program": "our DFT code", "known_error": "In our tests on 61 crystals, our DFT code and VASP agreed within 0.05 eV on a centre and 1 point on a share nine times in ten, but another choice of orbitals often changes a share by 10 to 60% of itself, and typically moves a centre by 0.1 eV, or by 0.3 for an early metal's d and 0.7 for a metal's p."}, "notes": ["Our DFT code projects the states on free atoms' orbitals, made orthogonal by Löwdin's method, and our own script averages over energy, so counts and shares are approximate.", "A shell's centre is the mean energy of the middle 80% of its filled states, over all its element's atoms, and its marks are the means around their 10% and 90% points. Its count includes its share of the bonds, so a formally empty shell has one too.", "What a shell has below the lowest energy that is counted, as in the 2s bands of N, O and F, is left out, so its count can be short.", "In our tests against measurement (in arXiv:1505.05245 and arXiv:2007.11150), r²SCAN put the d states of Zn and Cd 1.6 to 3.2 eV too high.", "Energies are from the valence-band top, and states are counted down to −12 eV, or −17 for Cd 4d. A shell may have gaps between its marks, so its centre is a mean and needn't be a level. Weight in a distant band can pull a mark far out, and the centre too.", "The shares of the highest filled and the lowest empty state are means over any states that are degenerate with them. Those within 0.3 eV can differ, since a flatter band nearby can outweigh that state.", "These states are calculated without spin–orbit coupling, which would split I 5p.", "The remaining notes are on the crystal's structure and ground state.", "In a crystal of molecules, the gap in r²SCAN+rVV10 was typically 35 to 45% narrower than by G₀W₀ in our tests."], "caution": "Some of these results are doubtful; see the notes after them.", "structure": {"cell": {"a": 25.111, "b": 4.888, "c": 13.505, "beta": 115.91}, "sites": [["N", "8f", 0.0704, 0.2254, 0.2086], ["H", "8f", 0.0518, 0.2555, 0.1254], ["H", "8f", 0.0789, 0.4127, 0.2454], ["H", "8f", 0.0892, 0.1829, 0.5981], ["H", "8f", 0.1662, 0.2742, 0.3987], ["H", "8f", 0.1783, 0.4755, 0.6631], ["H", "8f", 0.2375, 0.1077, 0.1548], ["H", "8f", 0.2438, 0.4846, 0.0369], ["Cd", "4e", 0, 1.03, 0.25], ["C", "8f", 0.1229, 0.0635, 0.2447], ["C", "8f", 0.1258, 0.1479, 0.6783], ["C", "8f", 0.1695, 0.1103, 0.3476], ["C", "8f", 0.1762, 0.3109, 0.7149], ["C", "8f", 0.2197, 0.0529, 0.8831], ["C", "8f", 0.2233, 0.2642, 0.8173], ["I", "8f", 0.0604, 0.3338, 0.9249]], "relaxed_in": "r²SCAN+rVV10", "starting_structure": "a measured one from the Crystallography Open Database"}, "values": {"filled_shells": {"N 2p": {"electrons_per_atom": 4.1, "centre_eV": -6.11, "lower_mark_eV": -9.2, "upper_mark_eV": -1.8}, "H 1s": {"electrons_per_atom": 0.6, "centre_eV": -5.92, "lower_mark_eV": -9.6, "upper_mark_eV": -3.0}, "Cd 4d": {"electrons_per_atom": 10.0, "centre_eV": -7.57, "lower_mark_eV": -8.0, "upper_mark_eV": -6.8}, "C 2p": {"electrons_per_atom": 2.9, "centre_eV": -4.45, "lower_mark_eV": -9.2, "upper_mark_eV": -0.7}, "I 5p": {"electrons_per_atom": 5.6, "centre_eV": -0.94, "lower_mark_eV": -2.1, "upper_mark_eV": -0.4}}, "shares_within_0.3_eV_of_the_valence_band_top_percent": {"C 2p": 68, "I 5p": 16, "N 2p": 13, "Cd 4d": 1, "H 1s": 1, "the rest": 3}, "shares_within_0.3_eV_of_the_conduction_band_bottom_percent": {"C 2p": 34, "I 5p": 10, "H 1s": 2, "N 2p": 2, "the rest": 52}, "shares_of_the_highest_filled_state_percent": {"C 2p": 77, "N 2p": 14, "I 5p": 6, "the rest": 3}, "shares_of_the_lowest_empty_state_percent": {"C 2p": 26, "I 5p": 10, "H 1s": 3, "N 2p": 2, "the rest": 59}}, "ground_state": {"method": "r²SCAN+rVV10", "program": "our DFT code", "energy_above_hull_meV_per_atom": 132, "magnetic_order": "none"}, "notes_on_the_results": {"notes": ["The rest of the states lies in shells that aren't named, such as most elements' outer s, or in no orbital, as between the atoms. At the conduction-band bottom it is so large that the named shells are a poor description. Most metals' empty p shells aren't projected on, so their neighbours' counts and shares take in part of that weight."]}, "run_times": {"this_property": ["Our DFT code, r²SCAN+rVV10 single point with density of states (62 atoms, 108 k-points, 720-point k-mesh for the density of states): 7.2 min on 16 vCPUs (Intel Xeon)."]}}